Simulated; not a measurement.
{"formula": "SrMg3Ir", "space_group": "Pm-3m", "property": "orbital make-up of the electronic states", "method": {"name": "r²SCAN, with Löwdin's projections of the states", "program": "our DFT code", "known_error": "In our tests on 61 crystals, our DFT code and VASP agreed within 0.05 eV on a centre and 1 point on a share nine times in ten, but another choice of orbitals often changes a share by 10 to 60% of itself, and typically moves a centre by 0.1 eV, or by 0.3 for an early metal's d and 0.7 for a metal's p."}, "notes": ["Our DFT code projects the states on free atoms' orbitals, made orthogonal by Löwdin's method, and our own script averages over energy, so counts and shares are approximate.", "A shell's centre is the mean energy of the middle 80% of its filled states, over all its element's atoms, and its marks are the means around their 10% and 90% points. Its count includes its share of the bonds, so a formally empty shell has one too.", "Energies are from the Fermi level, and states are counted down to −12 eV. A shell may have gaps between its marks, so its centre is a mean and needn't be a level. Weight in a distant band can pull a mark far out, and the centre too.", "Densities of states are of both spins, and are converged to about 5%, except beside narrow peaks and in dips. Those at the Fermi level are averaged over about 0.1 eV, so beside a steep edge they take in its tail.", "The empty d shell of Sr is projected on for the shares, and not for the counts.", "The d shell of Sr is wide enough to take in part of the neighbours' states, so its weight at the Fermi level can be too high.", "These states are calculated without spin–orbit coupling, which would split Ir 5d."], "caution": "Some of these results are doubtful; see the notes after them.", "values": {"filled_shells": {"Ir 5d": {"electrons_per_atom": 8.9, "centre_eV": -2.32, "lower_mark_eV": -2.9, "upper_mark_eV": -1.7}}, "states_at_the_fermi_level_per_eV_per_atom": 0.46, "mean_states_per_eV_per_atom_in_ranges_from_the_fermi_level": {"−1.5 to 0 eV": 0.35, "−0.3 to 0 eV": 0.4, "0 to 0.3 eV": 0.36, "0 to 1.5 eV": 0.45}, "shares_at_the_fermi_level_percent": {"Sr 4d": 38, "Ir 5d": 6, "the rest": 56}, "states_at_the_fermi_level_per_eV_per_atom_of_its_element": {"Sr 4d": 0.86, "Ir 5d": 0.14}}, "structure": {"cell": {"a": 5.06}, "sites": [["Sr", "1a", 0, 0, 0], ["Mg", "3c", 0, 0.5, 0.5], ["Ir", "1b", 0.5, 0.5, 0.5]], "relaxed_in": "r²SCAN", "starting_structure": "a calculated one from the Alexandria database"}, "ground_state": {"method": "r²SCAN", "program": "our DFT code", "energy_above_hull_meV_per_atom": 40, "magnetic_order": "none"}, "notes_on_the_results": {"notes": ["Within 1.5 eV of the Fermi level the density of states, per eV and atom and averaged over about 0.1 eV, is highest (0.85) at +0.80 eV. It stays above half of that from +0.48 to +1.08 eV. Within 1.5 eV of the Fermi level it is lowest (0.22) at +1.25 eV.", "The rest of the states lies in shells that aren't named, such as most elements' outer s, or in no orbital, as between the atoms. At the Fermi level it is so large that the named shells are a poor description. Most metals' empty p shells aren't projected on, so their neighbours' counts and shares take in part of that weight."]}, "run_times": {"this_property": ["Our DFT code, r²SCAN single point with density of states, 2 runs (5 atoms, 7×7×7 k-mesh, 13×13×13 k-mesh for the density of states): 16 to 20 s each on 4 vCPUs (Intel Xeon).", "Of these, the runs added for the analysis of the shells (methods run: r²SCAN) used 80 vCPU-seconds.", "Of these, the runs added for the analysis of the Fermi level (methods run: r²SCAN) used 64 vCPU-seconds.", "A calculation may also rest on runs that weren't added for it."]}}